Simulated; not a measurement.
{"material": "amorphous Si₅₄K₃₀Na₁₆ oxide", "nominal_atomic_percent": {"K": 12.99, "Na": 6.93, "O": 56.71, "Si": 23.38}, "how_its_cells_were_made": "The learned potential PET-MAD-S 1.6 cooled 6 melts of about 100 atoms (starting temperature 3300 to 4000 K) at 72 to 89 K/ps, with its pressure corrected to DFT's, to 45% of their starting temperature, and then to 300 K in a few ps. VASP, in r²SCAN+rVV10 without spin, then relaxed each glass's atoms and volume at 0 K. Springs kept the hot anions from pairing. So fast a quench leaves more disorder than a real glass has, and the composition may really crystallise or unmix.", "cell": "Number 5 of 6. One cell's values scatter about the glass's.", "atoms_in_the_cell": {"K": 13, "Na": 7, "O": 56, "Si": 23}, "structure": {"method": "A learned potential's quench, last relaxed in r²SCAN+rVV10 by our DFT code.", "cubic_cell_side_angstrom": 11.404, "positions_angstrom": {"K": [[10.11, 5.14, 6.45], [5.42, 7.18, 1.56], [1.15, 7.39, 5.99], [6.47, 11.23, 5.76], [8.96, 0.27, 3.22], [10.26, 6.93, 9.86], [1.76, 7.57, 2.34], [2.16, 3.31, 0.47], [1.79, 9.77, 9.28], [10.55, 10.67, 6.15], [0.4, 2.5, 5.06], [2.87, 4.86, 3.51], [5.81, 7.8, 9.34]], "Na": [[2.89, 10.8, 0.74], [0.41, 1.66, 2.16], [0.88, 2.66, 8.3], [3.87, 1.56, 9.1], [8.8, 9.58, 10.34], [5.83, 2.78, 0.76], [7.11, 4.08, 9.03]], "O": [[10.74, 6.52, 2.29], [5.04, 5.3, 8.2], [6.16, 9.56, 0.28], [9.72, 0.5, 9.73], [7.34, 4.92, 1.84], [5.76, 0.4, 0.92], [9.9, 9.11, 1.81], [6.37, 7.69, 4.55], [2.73, 4.28, 9.18], [7.06, 5.78, 10.65], [2.6, 1.25, 2.12], [10.44, 8.22, 7.36], [8.15, 2.41, 10.7], [4.46, 7.1, 6.31], [7.85, 3.49, 6.54], [8.72, 2.74, 1.85], [8.31, 9.22, 5.85], [1.55, 5.89, 10.89], [7.16, 3.36, 3.98], [10.27, 2.55, 7.27], [8.66, 1.1, 5.66], [5.37, 2.59, 5.88], [10.68, 2.4, 11.34], [10.59, 0.01, 0.7], [0.07, 0.24, 3.82], [0.31, 3.96, 2.27], [8.29, 6.91, 6.29], [3.89, 7.19, 3.71], [7.02, 10.18, 2.89], [4.48, 11.02, 10.02], [4.54, 0.54, 3.84], [0.27, 5.09, 8.51], [5.05, 3.37, 10.06], [8.54, 7.1, 1.02], [3.02, 2.47, 4.54], [3.03, 8.26, 11.35], [4.45, 9.87, 2.3], [2.4, 10.34, 3.96], [4.16, 5.92, 10.63], [8.75, 7.58, 3.67], [1.01, 0.82, 10.14], [3.55, 4.5, 6.15], [7.19, 11.4, 10.1], [4.57, 9.48, 4.99], [11.18, 9.16, 10.88], [8.06, 8.52, 8.54], [9.3, 4.67, 0.12], [9.44, 4.61, 3.58], [7.88, 1.64, 8.18], [2.4, 6.93, 8.93], [6.03, 5.1, 5.7], [0.97, 9.98, 1.86], [2.97, 2.07, 7.16], [4.53, 3.03, 2.48], [0.41, 5.4, 4.49], [0.22, 8.98, 4.23]], "Si": [[8.81, 2.13, 6.84], [10.97, 0.87, 10.75], [3.7, 2.82, 5.99], [8.17, 3.94, 2.87], [4.74, 5.52, 6.6], [3.7, 1.83, 3.11], [8.23, 1.14, 9.65], [9.27, 3.07, 0.33], [4.78, 7.84, 4.83], [4.31, 4.66, 9.55], [5.96, 10.36, 1.78], [5.8, 10.98, 10.87], [11.02, 5.09, 3.15], [6.61, 3.59, 5.5], [0.81, 10.27, 3.55], [3.97, 10.42, 3.78], [1.58, 5.48, 9.23], [8.0, 5.65, 0.49], [7.9, 7.86, 4.99], [8.86, 8.25, 7.2], [9.53, 7.59, 2.26], [2.83, 6.93, 10.59], [11.06, 9.83, 0.9]]}}, "density": {"method": "The volume that VASP's r²SCAN+rVV10 gave after the learned potential's quench.", "known_error": "It was 4% from the measured density (root mean square) in 45 oxide glasses and dense films.", "g_per_cm3": 2.48}, "thermal_conductivity": {"method": "Calculated by the harmonic theory of Allen and Feldman, in r²SCAN+rVV10 without spin, by our plane-wave PAW DFT code. That relaxed the cell's atoms again at its volume, to 0.003 eV/Å, and found its force constants by perturbation theory, at 500 eV and Γ. They were interpolated to 4×4×4 wavevectors, with the long-ranged forces of the Born charges. A mode's diffusivity sums its couplings to the others by the heat flux, and we gave that sum's delta function a Gaussian's standard deviation of 1.2 meV, which is four spacings of the lower half of the modes. The modes have Bose–Einstein statistics, and the structure is frozen at every temperature. Anharmonicity, the long free paths of sound waves, any electrons' heat and a film's interfaces are left out.", "known_error": "It usually reads low, and it failed its check on films. For about 55 bulk oxide glasses at room temperature, it gave a median 0.8 of the measured value, and 0.65 to 1.1 for eight in ten. About a quarter of those were measured as diffusivities, which we multiplied by our own heat capacities. For 19 oxide and nitride films the median was 0.8 too, but that range was 0.5 to 1.6, and it predicted the changes between one laboratory's films no better than assuming none. In–Zn and In–Ga–Zn oxides read 0.45 to 0.75, and no oxide of Hf or Zr could be checked. Other temperatures are nearly unchecked, and the cold values can be much lower still, as Si₃N₄'s was at 100 K.", "cautions": ["Some of these results are doubtful; see the notes after them."], "at_300_k_w_per_m_k": 0.59, "along_x_y_and_z_at_300_k_w_per_m_k": [0.555, 0.625, 0.592], "by_temperature_w_per_m_k": {"100 K": 0.368, "150 K": 0.461, "200 K": 0.52, "250 K": 0.56, "300 K": 0.59, "400 K": 0.632, "500 K": 0.658, "600 K": 0.675}, "notes_on_the_results": {"cautions": ["In this cell, some interpolated modes away from Γ are imaginary, and are left out."]}}, "dielectric_response": {"method": "Perturbation theory in r²SCAN+rVV10 by our DFT code, on a shifted 2×2×2 mesh, with the ions' part from the harmonic modes at Γ. One soft mode can dominate that part in a cell.", "known_error": "These weren't themselves checked against measurements. In 356 oxide cells both constants were a median 2% above those of a method in VASP, whose static constant erred by about 25% against measured oxides. That one was 1.6 to 1.8 times too high for five of nine films with much La or Zr, and only 0.4 to 0.6 of the four highest measured constants, those of Nb₂O₅, SrTa₂O₆, LaLuO₃ and a bismuth borate.", "electronic_dielectric_constant": 2.3, "static_dielectric_constant": 7.15, "mean_born_charges_e": {"K": 1.16, "Na": 1.08, "O": -1.6, "Si": 2.91}}, "run_times": ["r²SCAN+rVV10 relaxation, perturbation theory with a field and Allen–Feldman sums in our DFT code (99 atoms): 508 s on 16 vCPUs (AMD EPYC)."]}